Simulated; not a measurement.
{"formula": "CaOBr2", "space_group": "Cm", "property": "spin–orbit splittings at the band edges", "method": {"name": "r²SCAN with spin–orbit coupling", "program": "dft", "known_error": "In our tests on 11 semiconductors with no atom heavier than tellurium, r²SCAN's split-off energies were typically 5% under the measured ones (in Carrier and Wei, arXiv:cond-mat/0403409), while its gaps are usually too narrow, and its spin splittings have had only one test against measurement (Sakano et al., arXiv:1205.3005)."}, "notes": ["The bands, and so the gap, were made self-consistent with spin–orbit coupling, with no atom moved.", "Coordinates of k are in the reciprocal axes of the conventional cell.", "The remaining notes are on the crystal's structure and ground state.", "The gap of a halide in r²SCAN is typically 25 to 35% too narrow, by our tests."], "structure": {"cell": {"a": 6.921, "b": 3.939, "c": 7.043, "beta": 94.68}, "sites": [["Ca", "2a", 0, 0, 0], ["O", "2a", 0.338, 0, 0.0897], ["Br", "2a", 0.4534, 0, 0.3411], ["Br", "2a", 0.6486, 0, 0.7361]], "relaxed_in": "r²SCAN", "starting_structure": "a calculated one from the Alexandria database"}, "values": {"r²SCAN_gap_without_the_coupling_eV": 2.56, "r²SCAN_gap_with_the_coupling_eV": 2.49, "valence_top_at": "near k = (0.01, 0.01, −0.01)", "conduction_bottom_at": "near k = (0.06, 0, 0.47)", "valence_spin_splitting_meV": 6, "valence_spin_splitting_coefficient_α_eV_Å": 0.14, "conduction_spin_splitting_meV": 4, "conduction_spin_splitting_coefficient_α_eV_Å": 0.06}, "ground_state": {"method": "r²SCAN", "program": "dft", "energy_above_hull_meV_per_atom": 34, "magnetic_order": "none"}, "notes_on_the_results": {"notes": ["Without the coupling, neither edge is a threefold level that lies clear of the other bands, so no split-off energy is given.", "Spins at the valence edge: the band's two branches lie 6.3 meV apart. The edge lies 0.028 Å⁻¹ from Γ, where time reversal makes them meet, and under 1 meV higher than the band there. Near Γ they part by 2αk, with a linear coefficient α of 0.14 eV Å along [0 1 0] and next to nothing across it. The spins keep mostly to one axis, roughly along [0 0 1]. Their component along it makes up 100% of their squared length, with each direction of k weighted by its splitting squared. Rashba's pattern makes up 53% of the spins' squared length, with the same weights.", "Spins at the conduction edge: the band's two branches lie 3.5 meV apart. The edge lies 0.055 Å⁻¹ from the zone-boundary point k = (0, 0, 0.5), where time reversal makes them meet, and 1.1 meV lower than the band there. Near that point they part by 2αk, with a linear coefficient α of 0.06 eV Å along [3 0 2], under 0.05 along [0 1 0], and next to nothing at right angles to both. The spins mix Rashba's pattern with Dresselhaus's. Their component along any one axis makes up at most 60% of their squared length, with each direction of k weighted by its splitting squared. Rashba's pattern makes up 77% of the spins' squared length, with the same weights.", "The remaining notes are on the crystal's structure and ground state.", "The crystal's relaxation began in space group P1 with 4 atoms in the primitive cell, and ended within 0.03 Å of the higher symmetry of space group Cm."]}, "run_times": {"this_property": ["r²SCAN+SOC single point with band energies (4 atoms, 108 k-points, with a search for the band edges over many further k-points): 15 s on 16 vCPUs (Intel Xeon)."]}}